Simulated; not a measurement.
{"material": "V₃B₂ on GaN(10-10)", "family": "contacts to nitride semiconductors", "design": {"semiconductor": "GaN", "face": "(10-10)", "contact": "V3B2"}, "name": "V₃B₂ on GaN(10-10)", "semiconductor": "GaN", "semiconductor_face": "(10-10)", "contact": "V3B2", "contact_structure": "relaxed from COD 1510850", "contact_space_group": "P4/mbm", "spin": "none, so any magnetic order is left out", "terminating_element": null, "segregated_element": null, "method": "Periodic cells of alternating semiconductor and contact, each with two interfaces and its own orientation of the contact, which takes the strain. The learned potential PET-MAD chose each cell's endings and arrangement. Our DFT code then relaxed all but the semiconductor's middle in r²SCAN (PAW, 480 eV). A barrier joins r²SCAN's Fermi level to the bulk's HSE06 band edges through the electrostatic potential in that middle, with spin–orbit coupling in the valence edge. It and the interface energy are means of the cell's two interfaces. The interface energy is against the bulk semiconductor and the strained contact, whose strain energy is the learned potential's, at the chemical potentials given, which are in the middle of any range that is left free, and against the pure element for any added atoms. That with no reservoir has each cell at the potentials that favour it least, of those that the two crystals allow. A relaxation has settled once its forces are under 0.12 eV/Å and the next step promises under 0.03 eV, or once they are under 0.35 eV/Å and two steps have gained under 0.03 eV.", "check_against_measurements": {"summary": "This method failed its comparison with measurements on such contacts. Against published electron barriers of 13 contacts on GaN and AlN, it was 1.16 eV off (root mean square), though studies of n-type and p-type layers differ by more than that among themselves. Within one study, the difference between two contacts was 1.00 eV off, which is worse than the 0.42 eV of predicting none. AlGaN₂, BN, most compounds and interface energies are unchecked. That comparison came before the search was made to favour stoichiometric faces, and a rerun of most of its cases was still worse than predicting none. The calculated gaps of GaN and AlN are 3.15 and 5.61 eV, against a measured 3.43 (Liu et al., MRS Proceedings) and 6.02 (Physical Review B 82, 075208, 2010). So these values are this method's, and aren't known to be a real contact's.", "properties": {}}, "notes": ["with one cell, the barrier is that of the arrangement found, and another search could give a different one", "every interface is clean and at 0 K; the search lets the outer 3 to 4 Å of each crystal mix, which for a reactive metal can take up most or all of the contact, as that may be only 11 Å thick", "the search is short and can miss the lowest arrangement, and the barriers have no image lowering or band bending", "the k-mesh is shifted to leave out the zone's centre, so states at a band's very edge aren't sampled; a negative barrier means that the Fermi level lies in the band, and its size is rough", "VASP supplied the band edges' small steps from the k-mesh to the true extrema, and the spin–orbit shift", "in choosing the cells, any more or less N than a stoichiometric face has was priced at whichever end of the semiconductor's range of chemical potentials favours it least"], "electron_barrier_eV": 0.89, "hole_barrier_eV": 2.27, "hse06_band_gap_eV": 3.15, "interface_energy_J_per_m2": 2.13, "interface_energy_with_no_reservoir_J_per_m2": 3.25, "values_are": "means over the cells", "cells_without_a_result": 0, "barrier_standard_error_eV": 0.27, "barrier_standard_error_is": "from the 0.27 eV by which such a contact's cells usually scatter", "chemical_potentials_against_the_elements_eV": {"Ga": -0.65, "N": -0.65, "V": -0.66, "B": -0.99}, "cells": [{"contact_face": "(100)", "contact_strains_percent": [2.3, -5.6], "area_angstrom2": 33.1, "formula": "B16Ga35N37V29", "electron_barrier_eV": 0.89, "hole_barrier_eV": 2.27, "interface_energy_J_per_m2": 2.13, "rough_electron_barriers_at_the_semiconductors_upper_and_lower_faces_from_the_field_in_its_middle_eV": [0.76, 1.01], "k_mesh": [6, 6, 1], "largest_force_eV_per_angstrom": 0.166, "relaxation_settled": true, "thickest_mixed_layer_angstrom": 1.1, "contact_atoms": 45, "contact_atoms_over_3.6_angstrom_from_the_semiconductors": 22, "structure_from_the_learned_potential": {"lattice_angstrom": [[3.188, 5.194, 0.0], [-3.188, 5.194, 0.0], [-0.479, -2.499, 38.194]], "species": ["V", "V", "B", "B", "V", "V", "B", "B", "V", "V", "V", "N", "V", "N", "Ga", "N", "Ga", "Ga", "N", "N", "Ga", "N", "Ga", "Ga", "N", "Ga", "N", "N", "N", "Ga", "Ga", "Ga", "N", "Ga", "N", "Ga", "N", "Ga", "N", "Ga", "N", "Ga", "N", "Ga", "N", "Ga", "N", "Ga", "N", "Ga", "N", "Ga", "N", "Ga", "N", "Ga", "N", "Ga", "N", "Ga", "N", "Ga", "N", "Ga", "Ga", "N", "N", "N", "Ga", "N", "Ga", "Ga", "N", "Ga", "N", "N", "Ga", "Ga", "N", "Ga", "N", "N", "V", "Ga", "V", "N", "V", "V", "V", "B", "B", "V", "V", "B", "B", "V", "V", "V", "V", "B", "B", "V", "V", "B", "B", "V", "V", "V", "V", "B", "B", "V", "V", "B", "B", "V", "V"], "cartesian_positions_angstrom": [[0.059, 10.063, -15.276], [-1.529, 7.472, -15.27], [-0.952, 5.403, -14.917], [0.664, 7.974, -14.867], [0.951, 4.375, -14.362], [-0.698, 1.826, -14.214], [-2.061, 6.065, -13.638], [-0.351, 8.553, -13.596], [-1.358, 4.052, -13.278], [0.068, 6.365, -13.234], [2.604, 5.221, -12.548], [0.552, 4.567, -12.473], [1.165, 2.756, -12.337], [-1.815, 5.773, -12.117], [1.772, 7.36, -11.587], [1.576, 3.205, -10.229], [-1.6, 5.192, -10.146], [1.592, 5.166, -10.076], [-1.592, 3.253, -10.028], [-0.023, 5.823, -9.229], [-0.056, 7.79, -9.221], [0.031, 0.63, -9.162], [0.047, 2.597, -9.157], [-0.008, 5.195, -7.348], [-0.015, 8.413, -7.372], [0.012, 10.368, -7.328], [0.01, 3.242, -7.343], [1.594, 5.83, -6.45], [-1.59, 5.83, -6.428], [1.59, 7.784, -6.445], [-1.593, 7.787, -6.418], [1.593, 5.198, -4.592], [1.595, 3.242, -4.597], [-1.592, 5.189, -4.583], [-1.596, 3.234, -4.61], [0.0, 2.599, -3.682], [0.0, 0.642, -3.682], [0.0, 7.792, -3.682], [0.0, 5.836, -3.682], [0.0, 0.002, -1.841], [0.0, 8.433, -1.841], [0.0, 5.196, -1.841], [0.0, 3.239, -1.841], [1.594, 2.599, -0.92], [-1.594, 5.836, -0.92], [-1.594, 2.599, -0.92], [1.594, 5.836, -0.92], [-1.594, 5.196, 0.92], [-1.594, 3.239, 0.92], [1.594, 5.196, 0.92], [1.594, 3.239, 0.92], [0.0, 7.792, 1.841], [0.0, 5.836, 1.841], [0.0, 2.599, 1.841], [0.0, 0.642, 1.841], [0.0, 5.196, 3.682], [0.0, 3.239, 3.682], [0.0, 0.002, 3.682], [0.0, 8.433, 3.682], [-1.594, 2.593, 4.584], [1.591, 5.832, 4.614], [1.597, 2.604, 4.59], [-1.595, 5.842, 4.593], [-1.596, 5.194, 6.41], [1.584, 5.197, 6.451], [-1.59, 3.236, 6.434], [1.607, 3.243, 6.447], [0.012, 0.641, 7.345], [0.008, 2.6, 7.327], [-0.031, 5.834, 7.37], [0.016, 7.783, 7.341], [-3.134, 5.181, 9.164], [0.006, 3.253, 9.181], [-0.099, 5.202, 9.216], [0.078, 8.418, 9.23], [1.58, 5.748, 9.964], [-1.563, 7.82, 10.024], [1.677, 7.691, 10.088], [-1.665, 5.904, 10.233], [1.663, 5.099, 11.745], [-1.194, 2.65, 12.006], [1.604, 3.135, 12.053], [-2.316, 6.465, 12.202], [0.458, 8.919, 12.528], [-0.149, 3.999, 13.329], [-0.885, 5.992, 13.4], [1.37, 6.682, 13.514], [-1.177, 7.863, 14.237], [-2.698, 5.371, 14.381], [1.51, 4.795, 14.697], [-0.092, 2.219, 14.702], [1.234, 8.383, 15.27], [-0.351, 5.778, 15.31], [-0.631, 9.369, 15.931], [-2.21, 6.809, 15.958], [0.379, 3.675, 16.309], [1.97, 6.27, 16.33], [-0.42, 7.566, 17.168], [-2.013, 4.966, 17.166], [0.174, 5.497, 17.538], [-1.421, 2.902, 17.529], [2.038, 4.491, 18.182], [0.444, 1.895, 18.182], [0.718, 8.683, 18.816], [-0.878, 6.088, 18.821], [-0.286, 4.018, 19.185], [1.308, 6.613, 19.188], [-1.082, 7.913, 20.046], [-2.677, 5.313, 20.044], [1.518, 4.787, 20.416], [-0.084, 2.191, 20.402], [1.238, 8.388, 21.053], [-0.347, 5.789, 21.056], [-0.626, 9.395, 21.713], [-2.209, 6.791, 21.666], [0.372, 3.673, 22.058], [1.97, 6.266, 22.064]]}, "structure_relaxed_in_r2scan": {"lattice_angstrom": [[3.188, 5.194, 0.0], [-3.188, 5.194, 0.0], [-0.493, -2.547, 38.19]], "species": ["V", "V", "B", "B", "V", "V", "B", "B", "V", "V", "V", "N", "V", "N", "Ga", "N", "Ga", "Ga", "N", "N", "Ga", "N", "Ga", "Ga", "N", "Ga", "N", "N", "N", "Ga", "Ga", "Ga", "N", "Ga", "N", "Ga", "N", "Ga", "N", "Ga", "N", "Ga", "N", "Ga", "N", "Ga", "N", "Ga", "N", "Ga", "N", "Ga", "N", "Ga", "N", "Ga", "N", "Ga", "N", "Ga", "N", "Ga", "N", "Ga", "Ga", "N", "N", "N", "Ga", "N", "Ga", "Ga", "N", "Ga", "N", "N", "Ga", "Ga", "N", "Ga", "N", "N", "V", "Ga", "V", "N", "V", "V", "V", "B", "B", "V", "V", "B", "B", "V", "V", "V", "V", "B", "B", "V", "V", "B", "B", "V", "V", "V", "V", "B", "B", "V", "V", "B", "B", "V", "V"], "cartesian_positions_angstrom": [[0.06, 10.121, -15.296], [-1.528, 7.525, -15.289], [-0.953, 5.459, -14.928], [0.658, 8.04, -14.884], [0.949, 4.429, -14.376], [-0.701, 1.883, -14.224], [-2.055, 6.135, -13.639], [-0.354, 8.618, -13.616], [-1.364, 4.109, -13.296], [0.079, 6.422, -13.263], [2.595, 5.284, -12.56], [0.568, 4.632, -12.49], [1.206, 2.815, -12.319], [-1.804, 5.86, -12.127], [1.773, 7.413, -11.6], [1.559, 3.236, -10.191], [-1.602, 5.212, -10.147], [1.601, 5.204, -10.113], [-1.599, 3.278, -10.02], [-0.02, 5.85, -9.231], [-0.061, 7.813, -9.226], [0.039, 0.65, -9.15], [0.036, 2.613, -9.16], [-0.007, 5.206, -7.368], [-0.019, 8.424, -7.359], [0.013, 10.378, -7.337], [0.008, 3.253, -7.331], [1.592, 5.836, -6.449], [-1.587, 5.836, -6.424], [1.588, 7.792, -6.449], [-1.596, 7.792, -6.419], [1.592, 5.201, -4.603], [1.595, 3.247, -4.588], [-1.592, 5.192, -4.593], [-1.596, 3.237, -4.603], [0.0, 2.599, -3.682], [0.0, 0.642, -3.682], [0.0, 7.792, -3.682], [0.0, 5.836, -3.682], [0.0, 0.002, -1.841], [0.0, 8.433, -1.841], [0.0, 5.196, -1.841], [0.0, 3.239, -1.841], [1.594, 2.599, -0.92], [-1.594, 5.836, -0.92], [-1.594, 2.599, -0.92], [1.594, 5.836, -0.92], [-1.594, 5.196, 0.92], [-1.594, 3.239, 0.92], [1.594, 5.196, 0.92], [1.594, 3.239, 0.92], [0.0, 7.792, 1.841], [0.0, 5.836, 1.841], [0.0, 2.599, 1.841], [0.0, 0.642, 1.841], [0.0, 5.196, 3.682], [0.0, 3.239, 3.682], [0.0, 0.002, 3.682], [0.0, 8.433, 3.682], [-1.595, 2.596, 4.595], [1.59, 5.836, 4.607], [1.597, 2.607, 4.601], [-1.594, 5.847, 4.583], [-1.599, 5.198, 6.411], [1.58, 5.203, 6.457], [-1.593, 3.24, 6.434], [1.607, 3.248, 6.448], [0.009, 0.645, 7.332], [0.007, 2.603, 7.338], [-0.037, 5.837, 7.363], [0.013, 7.786, 7.357], [-3.138, 5.193, 9.169], [0.008, 3.262, 9.171], [-0.114, 5.213, 9.232], [0.076, 8.43, 9.227], [1.571, 5.755, 9.956], [-1.564, 7.817, 10.045], [1.679, 7.69, 10.076], [-1.678, 5.92, 10.208], [1.706, 5.088, 11.746], [-1.185, 2.659, 11.988], [1.605, 3.146, 12.055], [-2.463, 6.551, 12.308], [0.485, 8.925, 12.547], [-0.15, 4.041, 13.332], [-0.864, 6.007, 13.399], [1.331, 6.666, 13.507], [-1.184, 7.859, 14.231], [-2.685, 5.379, 14.382], [1.516, 4.813, 14.686], [-0.103, 2.224, 14.661], [1.219, 8.387, 15.248], [-0.364, 5.791, 15.323], [-0.652, 9.379, 15.926], [-2.228, 6.823, 15.95], [0.367, 3.683, 16.297], [1.963, 6.28, 16.319], [-0.435, 7.576, 17.158], [-2.032, 4.976, 17.154], [0.157, 5.509, 17.533], [-1.441, 2.917, 17.516], [2.02, 4.501, 18.173], [0.426, 1.906, 18.17], [0.701, 8.692, 18.802], [-0.899, 6.095, 18.808], [-0.307, 4.03, 19.171], [1.287, 6.626, 19.174], [-1.105, 7.928, 20.035], [-2.699, 5.326, 20.033], [1.497, 4.796, 20.401], [-0.108, 2.201, 20.392], [1.218, 8.398, 21.04], [-0.368, 5.8, 21.036], [-0.65, 9.408, 21.696], [-2.23, 6.805, 21.65], [0.355, 3.689, 22.038], [1.946, 6.272, 22.049]]}}], "notes_on_the_results": {"notes": ["in cell 1 one or more of the contact's atoms have at least four N neighbours, as in their nitride, which the mixed layer's thickness can miss; the barrier is that of this reacted interface", "the search could add or remove atoms at the chemical potentials given, as if from a reservoir, and the interface energy includes what that gained; had the two crystals been their only source, with pure elements left over, the same cells would give 3.25 J/m², or less if those elements reacted in turn"]}, "run_times": ["structure search with the learned potential PET-MAD (117 atoms): 736 s on 16 vCPUs (AMD EPYC).", "r²SCAN relaxation in our DFT code (117 atoms): 617 s on 16 vCPUs (Intel Xeon).", "r²SCAN single point in our DFT code (117 atoms): 1,756 s on 16 vCPUs (Intel Xeon)."]}